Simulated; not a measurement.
{"material": "amorphous Sc₀.₉Al₀.₁O₁.₅ on 4H-SiC", "family": "amorphous insulators on GaN and silicon carbide", "design": {"channel": "4H-SiC", "host": "Sc", "guest": "Al", "share": 0.1, "nitrogen": 0}, "what": "one cell of amorphous Sc₀.₉Al₀.₁O₁.₅", "formula": "Al4Sc38O63", "method": "Quenched from the melt with the learned potential PET-MAD, which also gave the vibrations, and relaxed with its cell in r²SCAN (our DFT code). The gap with vibrations is from one snapshot, so its difference from the gap at rest is noisy. A gap is at Γ. It passes over one filled level for every 20 anions, and up to as many empty ones that are spread over fewer than ten atoms. Our DFT code is version 0.2.0, and VASP is version 6.6.1, in our patched build r10. PET-MAD gives forces in two ways, as the gradient of its energy and by a quicker direct prediction, which needn't agree with it. This cell was quenched with the gradient, and the glasses in the method's own check against measurements with the direct forces. The optical permittivity is from r²SCAN in VASP.", "check_against_measurements": {"summary": "Barriers for holes were compared with 18 photoemission values from three groups, mostly of simple oxides on GaN. A change of insulator within one group's values was 0.63 eV off, against 1.03 eV for predicting no change, but among the metal oxides alone it was hardly better than predicting no change. Barriers for electrons failed the same check (1.6 eV off, no better than no change), and oxynitrides, the interface's own dipole and the other properties are unchecked.", "properties": {"barrier for holes": {"bar": "missed, with an error in a change of 0.63 eV, where 0.5 was allowed and predicting no change gives 1.03", "least_change_taken_as_resolved": "0.65 eV"}}, "failed": {"barrier for electrons": "an error in a change of 1.63 eV, against a bar of 0.50 and 1.60 for predicting no change"}}, "known_limit": "Against 12 measured cases on GaN and SiC, ten of this method's conduction edges were within about 0.8 eV, as often high as low. MgO's was about 3 eV too low, and that of an oxide of Al and Ti 1.5 eV too high. So a change in the barrier for electrons between insulators was no better than predicting none.", "caveats": ["By our own rule, a cell is partly crystallised if its cations' strongest Bragg peak is over half a perfect crystal's. Glassy ones have 0.15 to 0.4 of it, and some lie between.", "The hybrid's gaps of these glasses can miss those of real films by about 2 eV either way. Silica's is 9.9 eV against a measured 8.9 (Afanas'ev and Stesmans, 2000), and MgO's barriers on GaN are 2.3 eV for holes and 0.1 for electrons, against a measured 1.2 and 2.8 (Supardan and colleagues, 2019)."], "quench_ps": 13.8, "partly_crystallised": false, "density_g_cm3": 3.485, "optical_permittivity_zz": 3.941, "gap_ev": {"r2scan": 4.368, "hse06": 5.506, "dielectric_dependent_pbe0": 6.289, "dielectric_dependent_pbe0_with_vibrations": 6.127}, "cations": {"Al": {"anions_around": 4.5, "median_bond_angstrom": 1.802}, "Sc": {"anions_around": 5.711, "median_bond_angstrom": 2.098}}, "largest_force_left_ev_angstrom": 0.017, "structure_from_learned_potential": {"lattice_angstrom": [[11.044, 0.0, 0.0], [0.0, 11.044, 0.0], [0.0, 0.0, 11.044]], "sites_fractional": [["Sc", 0.6098, 0.764, 0.2878], ["O", 0.0212, 0.3449, 0.5353], ["Sc", 0.052, 0.5459, 0.8882], ["Sc", 0.5255, 0.4669, 0.6546], ["Al", 0.9668, 0.0519, 0.9258], ["Sc", 0.9492, 0.208, 0.2145], ["O", 0.0077, 0.1871, 0.8402], ["Sc", 0.3873, 0.1647, 0.0689], ["Sc", 0.1457, 0.0238, 0.1225], ["O", 0.9823, 0.6273, 0.2893], ["Sc", 0.1944, 0.4074, 0.1037], ["O", 0.3618, 0.5077, 0.0532], ["O", 0.7126, 0.787, 0.1386], ["O", 0.6146, 0.0779, 0.785], ["O", 0.5544, 0.5737, 0.2502], ["O", 0.695, 0.9109, 0.3403], ["O", 0.5388, 0.5628, 0.5053], ["Sc", 0.5032, 0.2197, 0.4653], ["O", 0.3431, 0.7055, 0.5908], ["O", 0.0891, 0.4971, 0.7092], ["Sc", 0.8941, 0.4924, 0.1505], ["Sc", 0.1837, 0.214, 0.8818], ["O", 0.7371, 0.6726, 0.4136], ["Al", 0.949, 0.7908, 0.7569], ["Sc", 0.8132, 0.9453, 0.1909], ["O", 0.4695, 0.8309, 0.1747], ["Sc", 0.0735, 0.9585, 0.3972], ["O", 0.6906, 0.0285, 0.0958], ["O", 0.2048, 0.5256, 0.4766], ["O", 0.8282, 0.0611, 0.6341], ["O", 0.3634, 0.2041, 0.8795], ["O", 0.782, 0.5803, 0.0319], ["Sc", 0.2456, 0.0952, 0.5655], ["O", 0.3428, 0.8929, 0.7724], ["Sc", 0.8635, 0.2904, 0.8957], ["O", 0.8964, 0.464, 0.8447], ["Sc", 0.7853, 0.009, 0.4549], ["Sc", 0.3312, 0.8789, 0.2896], ["Sc", 0.4897, 0.4085, 0.178], ["O", 0.4597, 0.797, 0.4077], ["O", 0.0668, 0.5479, 0.0765], ["O", 0.5546, 0.3457, 0.3444], ["Sc", 0.7068, 0.5098, 0.8747], ["Sc", 0.2276, 0.2228, 0.297], ["O", 0.0988, 0.7819, 0.7072], ["Sc", 0.0277, 0.4728, 0.3983], ["O", 0.648, 0.1238, 0.4915], ["O", 0.9377, 0.8114, 0.1042], ["Sc", 0.6944, 0.189, 0.6593], ["O", 0.181, 0.3991, 0.9178], ["O", 0.9291, 0.8539, 0.4149], ["O", 0.8186, 0.7977, 0.6673], ["O", 0.8988, 0.3245, 0.077], ["Sc", 0.4149, 0.875, 0.5656], ["Sc", 0.9845, 0.1812, 0.648], ["O", 0.1819, 0.2151, 0.6895], ["O", 0.3445, 0.4437, 0.6838], ["O", 0.5607, 0.8039, 0.6654], ["Sc", 0.203, 0.3732, 0.5945], ["Sc", 0.373, 0.6262, 0.424], ["Sc", 0.3703, 0.6928, 0.0903], ["O", 0.8404, 0.2947, 0.6869], ["O", 0.809, 0.1081, 0.9028], ["O", 0.5175, 0.5466, 0.8221], ["Sc", 0.3415, 0.4803, 0.8656], ["Sc", 0.1924, 0.8458, 0.8645], ["O", 0.4188, 0.06, 0.6084], ["O", 0.9434, 0.5925, 0.5237], ["O", 0.2157, 0.7792, 0.033], ["O", 0.3207, 0.061, 0.2117], ["O", 0.536, 0.2629, 0.0829], ["Sc", 0.9094, 0.4625, 0.6547], ["O", 0.4839, 0.0325, 0.9803], ["Sc", 0.7608, 0.9516, 0.781], ["Al", 0.8234, 0.7403, 0.0109], ["O", 0.9433, 0.9328, 0.8258], ["Sc", 0.6415, 0.1517, 0.9744], ["O", 0.193, 0.2116, 0.0722], ["Sc", 0.0865, 0.726, 0.1633], ["O", 0.946, 0.697, 0.8859], ["O", 0.2646, 0.6426, 0.8268], ["O", 0.9647, 0.0648, 0.0888], ["Sc", 0.1864, 0.6376, 0.6445], ["O", 0.2975, 0.2404, 0.4654], ["O", 0.2884, 0.6863, 0.265], ["Sc", 0.5858, 0.8802, 0.0344], ["O", 0.5554, 0.3004, 0.6135], ["O", 0.8334, 0.4367, 0.3141], ["O", 0.146, 0.0145, 0.932], ["O", 0.3337, 0.3341, 0.2087], ["Sc", 0.6892, 0.6951, 0.5958], ["O", 0.0915, 0.1093, 0.2857], ["O", 0.4756, 0.7539, 0.9543], ["Al", 0.898, 0.6981, 0.4094], ["O", 0.2604, 0.9386, 0.4578], ["O", 0.7201, 0.5365, 0.6833], ["Sc", 0.4357, 0.0569, 0.7993], ["O", 0.1456, 0.8824, 0.2437], ["O", 0.6863, 0.3341, 0.8937], ["O", 0.8588, 0.0892, 0.3145], ["Sc", 0.4421, 0.7258, 0.7872], ["O", 0.7255, 0.828, 0.911], ["O", 0.087, 0.3557, 0.2609], ["Sc", 0.6627, 0.4925, 0.3722], ["O", 0.0662, 0.0643, 0.5403]]}, "structure_after_r2scan": {"lattice_angstrom": [[10.971, 0.093, -0.084], [0.093, 11.007, -0.027], [-0.084, -0.027, 11.147]], "sites_fractional": [["Sc", 0.6098, 0.7656, 0.2876], ["O", 0.0203, 0.3445, 0.5357], ["Sc", 0.0497, 0.545, 0.8884], ["Sc", 0.5247, 0.4712, 0.6528], ["Al", 0.969, 0.0513, 0.9261], ["Sc", 0.9476, 0.209, 0.2149], ["O", 0.0072, 0.1853, 0.839], ["Sc", 0.3887, 0.1664, 0.071], ["Sc", 0.1477, 0.0267, 0.1212], ["O", 0.9823, 0.6265, 0.29], ["Sc", 0.1952, 0.4072, 0.1021], ["O", 0.3629, 0.506, 0.0543], ["O", 0.7135, 0.7868, 0.1396], ["O", 0.6125, 0.0788, 0.785], ["O", 0.5573, 0.5741, 0.2458], ["O", 0.6952, 0.9128, 0.339], ["O", 0.537, 0.5609, 0.501], ["Sc", 0.503, 0.2252, 0.4609], ["O", 0.3411, 0.7062, 0.589], ["O", 0.0874, 0.4958, 0.7105], ["Sc", 0.8962, 0.4936, 0.1507], ["Sc", 0.1832, 0.2161, 0.8818], ["O", 0.7357, 0.673, 0.4119], ["Al", 0.9487, 0.7889, 0.7578], ["Sc", 0.8148, 0.9434, 0.1911], ["O", 0.4679, 0.8333, 0.1764], ["Sc", 0.0674, 0.9648, 0.3912], ["O", 0.6924, 0.0296, 0.0953], ["O", 0.2035, 0.5237, 0.4783], ["O", 0.8267, 0.0596, 0.6359], ["O", 0.3641, 0.2086, 0.8818], ["O", 0.783, 0.5806, 0.0297], ["Sc", 0.2444, 0.096, 0.5623], ["O", 0.3422, 0.8912, 0.7774], ["Sc", 0.8637, 0.2898, 0.8977], ["O", 0.896, 0.461, 0.843], ["Sc", 0.7864, 0.0078, 0.4553], ["Sc", 0.3304, 0.8815, 0.2911], ["Sc", 0.4921, 0.409, 0.1763], ["O", 0.4602, 0.797, 0.4092], ["O", 0.0663, 0.5482, 0.0761], ["O", 0.5575, 0.3469, 0.3426], ["Sc", 0.7076, 0.5106, 0.8732], ["Sc", 0.2297, 0.2262, 0.2964], ["O", 0.099, 0.7751, 0.7122], ["Sc", 0.0275, 0.4711, 0.3994], ["O", 0.6458, 0.1234, 0.4908], ["O", 0.9379, 0.8101, 0.1026], ["Sc", 0.6912, 0.1887, 0.6593], ["O", 0.1821, 0.4007, 0.9176], ["O", 0.93, 0.8518, 0.4153], ["O", 0.8174, 0.7996, 0.6677], ["O", 0.9012, 0.3257, 0.076], ["Sc", 0.4139, 0.873, 0.567], ["Sc", 0.9823, 0.1793, 0.6489], ["O", 0.1817, 0.2132, 0.6901], ["O", 0.3412, 0.4502, 0.6842], ["O", 0.559, 0.7984, 0.6673], ["Sc", 0.2023, 0.3712, 0.5958], ["Sc", 0.3702, 0.6273, 0.4253], ["Sc", 0.3719, 0.6914, 0.0936], ["O", 0.8375, 0.2948, 0.6837], ["O", 0.8097, 0.1075, 0.9018], ["O", 0.5189, 0.545, 0.823], ["Sc", 0.3464, 0.4767, 0.8677], ["Sc", 0.1918, 0.8432, 0.8667], ["O", 0.4152, 0.0561, 0.6137], ["O", 0.938, 0.5896, 0.522], ["O", 0.2145, 0.7748, 0.0337], ["O", 0.3225, 0.063, 0.2126], ["O", 0.5386, 0.264, 0.0811], ["Sc", 0.9083, 0.4615, 0.6538], ["O", 0.4836, 0.0334, 0.9797], ["Sc", 0.7608, 0.9532, 0.7835], ["Al", 0.8222, 0.7406, 0.0095], ["O", 0.9463, 0.9303, 0.8282], ["Sc", 0.6415, 0.1518, 0.9723], ["O", 0.193, 0.2135, 0.0703], ["Sc", 0.0881, 0.7252, 0.1652], ["O", 0.9406, 0.6954, 0.8847], ["O", 0.2707, 0.6422, 0.828], ["O", 0.9655, 0.0669, 0.0878], ["Sc", 0.1922, 0.6315, 0.6503], ["O", 0.2983, 0.2418, 0.4658], ["O", 0.2875, 0.687, 0.2651], ["Sc", 0.584, 0.8813, 0.0377], ["O", 0.5525, 0.3038, 0.6107], ["O", 0.8352, 0.4335, 0.3109], ["O", 0.1474, 0.0146, 0.9341], ["O", 0.3376, 0.331, 0.2061], ["Sc", 0.6902, 0.6954, 0.5939], ["O", 0.0944, 0.1146, 0.2821], ["O", 0.4768, 0.751, 0.9599], ["Al", 0.8973, 0.6974, 0.4087], ["O", 0.2589, 0.9419, 0.4547], ["O", 0.7182, 0.5379, 0.6825], ["Sc", 0.4325, 0.0573, 0.8006], ["O", 0.144, 0.8859, 0.2414], ["O", 0.6857, 0.3342, 0.892], ["O", 0.8688, 0.0821, 0.3177], ["Sc", 0.4438, 0.7263, 0.7932], ["O", 0.7223, 0.8306, 0.9122], ["O", 0.0886, 0.3583, 0.2589], ["Sc", 0.664, 0.4932, 0.3699], ["O", 0.0633, 0.0659, 0.537]]}, "run_times": ["r²SCAN and HSE06 on the channel's crystal in our DFT code (8 atoms): 8 s on 16 vCPUs (Intel Xeon).", "melt and quench of the insulator on the channel with PET-MAD, 10 runs (280 atoms): 780 to 4,178 s each on 16 vCPUs (AMD EPYC).", "r²SCAN relaxation of the stack in our DFT code, 10 runs (376 atoms): 167 to 543 s each on 16 vCPUs (AMD EPYC, Intel Xeon).", "melt, quench and vibrations of the glass with PET-MAD, on its energy's gradient, 6 runs (105 atoms): 2,249 to 2,988 s each on 4 vCPUs (Intel Xeon).", "r²SCAN relaxation of the glass in our DFT code, 6 runs (105 atoms): 82 to 464 s each on 16 vCPUs (AMD EPYC, Intel Xeon).", "levels of the glass in our DFT code, once with HSE06 and twice with dielectric-dependent PBE0, 6 runs (105 atoms): 220 to 344 s each on 16 vCPUs (AMD EPYC)."]}